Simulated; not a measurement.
{"conductor": "NiSi (MnP type)", "space_group": "Pnma", "grain_boundary": "asymmetric 104° boundary (2 -3 5)/(-1 0 -1)", "guest": "O", "series": ["One O atom in each repeat of the asymmetric 104° boundary (2 -3 5)/(-1 0 -1) of NiSi (MnP type)"], "method_of_the_energies": "Plane-wave PAW DFT in our DFT code, at 0 K, without vibrations or spin–orbit coupling. The periodic cell has 322 atoms, and two boundaries about 15 Å apart, which an inversion makes alike. r²SCAN relaxed its atoms (to 0.015 eV/Å, on a coarser mesh, and without the program's test for saddles) and its third vector. The energies are single points on a mesh of 16 k-points in the whole zone, in a single layer along the normal, with a Gaussian smearing of 0.15 eV extrapolated to none, and with the search for lower electronic states on. Those in PBEsol and RPBE are on r²SCAN's structures, scaled evenly to each method's own bulk volume. The plane waves fade out smoothly around 540 eV in r²SCAN, 510 eV in PBEsol and 510 eV in RPBE. The segregation energy is the cost of moving the guest to the boundary from the perfect crystal, so a negative one favours the boundary. In the perfect crystal the guest is taken as an added atom, and has the lowest of 4 forms that r²SCAN relaxed, in holes that a learned potential proposed, or from starts based on forms that our separate searches had found in other cells. That cell is fixed, and has 144 sites and 74 k-points. Any of the host's formula units that are gained or lost count at the bulk's energy. The clean boundary has the same cutoffs and k-points.", "method_of_the_resistance": "Landauer transmission at zero bias between two semi-infinite perfect crystals, from plane-wave PAW DFT in our DFT code, in r²SCAN, PBEsol and LAK (the meta-GGA of Lebeda, Aschebrock and Kümmel), all on one structure. The junction's potential comes from a slab of 482 atoms, with about 15 Å or more of each crystal, k-points that span 38 Å or more, a Gaussian smearing of 0.1 eV and no search for lower electronic states. Each crystal's potential comes from a bulk run of its own. The plane waves fade out smoothly around 540 eV in r²SCAN, 510 eV in PBEsol and 570 eV in LAK. The conductance per area, G, is averaged over the electrons' energies at 300 K, with the atoms at rest, and is summed over 38 inequivalent k-points in r²SCAN, on a fixed mesh of 12×6. With G₁ and G₂ the perfect crystals' ballistic conductances, the specific resistance is 1/G − (1/G₁ + 1/G₂)/2, a formula that takes the arriving electrons' directions to be randomised. 1 fΩ m² is 10⁻¹⁵ Ω m². The junction is one boundary of the periodic cell, cut midway to the next on each side, and not relaxed again. The program's second, refined self-consistent run was left out.", "structure_found_by": "The clean boundary is the lowest that r²SCAN relaxed after a search on learned potentials. The learned potential PET-MAD relaxed one O atom in each of 259 of the boundary's holes, which gave 156 unlike sites that lie within 4 Å of its plane and beside a disturbed atom. This series takes that potential's three lowest, and others spread evenly over its ranks. This one was number 49 from the lowest, and r²SCAN relaxed it, with no annealing. The guests repeat with the cell.", "tests": "For three lone O and C atoms at such boundaries in Ru and Cu, finer meshes at the boundary changed the segregation energy by at most 0.025 eV (2.5%). A finer sum over k-points, with 15 Å of each crystal in place of 11, changed the added resistance by at most 3% of itself. Thicker grains weren't tested with a guest. Without one, grains about 1.7 times as thick changed the resistance by 7% in MoSi2, by 4% in Cu and by under 2% in seven other conductors. On 15 ordered grain boundaries in 11 conductors, 25 Å of each crystal in the slab changed the resistance by at most 0.5%. As a second code, SIESTA with TBtrans repeated 21 of our smaller general boundaries and faults in PBEsol, on the same structures and by the same formula. Of those, 9 had guests, and all were drawn at random. Our DFT code's whole resistance differed from SIESTA's by a median 0.9%, and by at most 19%.", "lab_check": "We found no usable measurement of what a known amount of an impurity adds to a boundary's resistance. On elemental metals' clean boundaries this method missed its lab check, as in earlier studies, since real polycrystals resisted up to several times as much. These energies haven't been compared with measurements.", "geometry": {"chosen": "At random, from the boundaries with unlike planes on the two sides that fit a small periodic cell, are turned by over 15° and lie over 10° from a symmetric one. It stands for a general boundary, but isn't a draw from a real film's.", "lower grain": {"plane": "(2 -3 5)", "along_x": "[1 -1 -1]"}, "upper grain": {"plane": "(-1 0 -1)", "along_x": "[1 -1 -1]"}, "disorientation_deg": 104, "that_smallest_equivalent_rotation's_axis_from_the_boundary's_normal_deg": 90, "largest_strain_of_either_grain_in_the_plane_percent": 0.02, "r²SCAN_lattice_constants_A": [5.111, 3.345, 5.569]}, "doubts": ["Some of these results are doubtful; see the notes after them."], "guests_per_nm2": 0.79, "segregation_energy_eV": {"r²SCAN": -0.79, "PBEsol": -0.71, "RPBE": -0.77}, "resistance": {"r²SCAN": {"specific_resistance_fOhm_m2": 2.02, "conductance_per_fOhm_m2": 0.2709, "perfect_crystal's_ballistic_conductance_per_fOhm_m2": {"lower grain": 0.578, "upper grain": 0.624}, "percent_of_channels_reflected": {"lower grain": 53.1, "upper grain": 56.6}, "percent_that_must_reflect_for_want_of_a_channel_at_the_same_wavevector_of_this_cell": {"lower grain": 2.0, "upper grain": 9.0}, "change_in_the_resistance_on_every_other_k_point_percent": -2.0}, "PBEsol": {"specific_resistance_fOhm_m2": 1.95, "conductance_per_fOhm_m2": 0.2779, "perfect_crystal's_ballistic_conductance_per_fOhm_m2": {"lower grain": 0.584, "upper grain": 0.632}, "percent_of_channels_reflected": {"lower grain": 52.4, "upper grain": 56.0}, "percent_that_must_reflect_for_want_of_a_channel_at_the_same_wavevector_of_this_cell": {"lower grain": 2.0, "upper grain": 10.0}, "change_in_the_resistance_on_every_other_k_point_percent": -1.4}, "LAK": {"specific_resistance_fOhm_m2": 2.09, "conductance_per_fOhm_m2": 0.2652, "perfect_crystal's_ballistic_conductance_per_fOhm_m2": {"lower grain": 0.574, "upper grain": 0.617}, "percent_of_channels_reflected": {"lower grain": 53.8, "upper grain": 57.0}, "percent_that_must_reflect_for_want_of_a_channel_at_the_same_wavevector_of_this_cell": {"lower grain": 2.0, "upper grain": 9.0}, "change_in_the_resistance_on_every_other_k_point_percent": -1.0}}, "its_range_across_methods_as_percent_of_their_mean": 6.9, "resistivity_that_one_such_boundary_across_a_line_every_10_nm_would_add_uOhm_cm": {"r²SCAN": 20.2, "PBEsol": 19.5, "LAK": 20.9}, "the_clean_boundary": {"r²SCAN_energy_J_m2": 0.93, "specific_resistance_fOhm_m2": {"r²SCAN": 1.94, "PBEsol": 1.85, "LAK": 2.01}}, "added_resistance": {"fOhm_m2": {"r²SCAN": 0.09, "PBEsol": 0.1, "LAK": 0.08}, "as_percent_of_the_clean": {"r²SCAN": 4.5, "PBEsol": 5.5, "LAK": 4.0}, "agreement": "Every method has the resistance rise.", "fOhm_m2_on_every_other_k_point": {"r²SCAN": 0.08, "PBEsol": 0.08, "LAK": 0.08}}, "the_boundary": {"about": "In r²SCAN, against the perfect crystal with as many atoms. An atom is disturbed if its dozen or so nearest neighbours lie, as a root mean square, over 0.23 Å from their places on either side, where one of the wrong element counts as missing. Those counts, the distances and the holes are of the host's atoms alone. A guest's neighbours reach to 1.25 times its shortest bond to another element, allowing for the atoms' sizes.", "guests": [{"height_over_the_boundary's_plane_A": 1.3, "neighbours_A": [["Si", 1.71], ["Si", 1.71], ["Ni", 1.88]], "Voronoi_volume_A3": 11.4, "Bader_charge_e": -1.65}], "the_guest_in_the_bulk": {"sort": "an added atom, 1.2 Å from a site of Ni, which leaves 1 Ni over 1 Å from any site", "neighbours_A": [["Si", 1.73], ["Si", 1.81], ["Si", 1.81]], "Voronoi_volume_A3": 10.6, "Bader_charge_e": -1.76}, "farthest_that_a_host_atom_moved_A": 1.8, "with_the_guests": {"repeat's_area_A2": 126.4, "excess_volume_A3_per_A2": 0.17, "disturbed_atoms_per_nm2": 57.0, "thickness_of_their_layer_A": 9.1, "change_in_pairs_within_2.52_A_per_nm2": {"Si–Si": 4.0, "Si–Ni": -17.4, "Ni–Ni": 8.7}, "shortest_distances_A": {"Si–Si": {"here": 2.31, "in_the_bulk": 2.65}, "Si–Ni": {"here": 2.13, "in_the_bulk": 2.26}, "Ni–Ni": {"here": 2.4, "in_the_bulk": 2.64}}, "roomiest_hole's_distance_to_its_atoms_A": {"here": 2.2, "in_the_bulk": 1.93}}, "clean": {"repeat's_area_A2": 126.4, "excess_volume_A3_per_A2": 0.2, "disturbed_atoms_per_nm2": 48.3, "thickness_of_their_layer_A": 6.7, "change_in_pairs_within_2.52_A_per_nm2": {"Si–Si": 1.6, "Si–Ni": -14.2, "Ni–Ni": 7.9}, "shortest_distances_A": {"Si–Si": {"here": 2.36, "in_the_bulk": 2.65}, "Si–Ni": {"here": 2.2, "in_the_bulk": 2.26}, "Ni–Ni": {"here": 2.42, "in_the_bulk": 2.64}}, "roomiest_hole's_distance_to_its_atoms_A": {"here": 2.14, "in_the_bulk": 1.93}}}, "structure": {"repeat_in_the_plane_A": [[8.2657, 0.0, 0.0], [-1.4951, 15.2944, 0.0]], "lower_crystal": {"fills_the_heights_below_A": -0.118, "vectors_A": [[8.2657, 0.0, 0.0], [-1.4951, 15.2944, 0.0], [-1.8056, -5.7854, 0.753]], "atoms_A": [["Ni", 1.234, 1.689, 2.041], ["Ni", 3.964, 3.693, -0.242], ["Ni", 5.085, 5.758, 0.972], ["Ni", 2.355, 3.754, 3.254], ["Si", 4.046, 1.32, 0.018], ["Si", 1.943, 3.712, 0.986], ["Si", 2.272, 6.127, 2.994], ["Si", 4.376, 3.735, 2.026]]}, "atoms_between_A": [["Si", 4.02, 1.325, -0.012], ["Si", 2.751, 13.97, 0.012], ["Si", 3.803, 9.497, 0.293], ["Ni", 6.927, 11.563, 0.302], ["Ni", 2.853, 11.604, 0.334], ["Si", 1.218, 0.012, 0.516], ["Ni", 0.69, 13.209, 0.592], ["Ni", 4.871, 13.265, 0.614], ["Si", 0.906, 8.207, 0.786], ["Si", 0.791, 10.843, 0.866], ["Ni", 5.043, 5.769, 0.879], ["Si", 1.893, 3.706, 0.891], ["Ni", 0.952, 5.818, 0.923], ["Ni", 7.127, 7.416, 1.255], ["Ni", 3.02, 7.48, 1.26], ["Si", 6.225, 9.545, 1.348], ["Si", 7.149, 5.029, 1.411], ["Si", 7.345, 2.396, 1.422], ["Ni", 1.775, 15.275, 1.722], ["Ni", 7.456, 0.037, 1.748], ["Si", 6.934, 13.24, 1.831], ["Si", 4.307, 3.714, 1.923], ["Ni", 5.287, 1.631, 1.965], ["Ni", 1.195, 1.702, 2.009], ["Si", 3.879, 14.559, 2.311], ["Si", 4.097, 11.921, 2.339], ["Si", 5.107, 7.44, 2.422], ["Ni", 0.01, 9.494, 2.565], ["Ni", 4.202, 9.548, 2.576], ["Si", 1.104, 13.274, 2.876], ["Ni", 6.219, 11.216, 2.881], ["Ni", 2.039, 11.156, 2.884], ["Si", 2.174, 6.141, 2.924], ["Si", 2.153, 8.797, 3.098], ["Ni", 6.364, 3.698, 3.113], ["Ni", 2.267, 3.769, 3.148], ["Si", 3.252, 1.666, 3.218], ["Ni", 4.327, 5.418, 3.388], ["Ni", 0.102, 5.375, 3.406], ["Si", 7.517, 7.506, 3.558], ["Si", 0.475, 0.351, 3.753], ["Si", 0.217, 2.999, 3.772], ["Si", 0.0, 11.163, 4.083], ["Ni", 3.142, 13.221, 4.085], ["Ni", -0.914, 13.279, 4.104], ["Ni", 5.14, 14.883, 4.228], ["Si", 5.692, 1.687, 4.241], ["Ni", 1.09, 14.948, 4.405], ["Si", 5.272, 12.518, 4.626], ["Si", 5.447, 9.915, 4.63], ["Si", 6.309, 5.357, 4.637], ["Ni", 5.512, 7.565, 4.666], ["Ni", 1.327, 7.462, 4.723], ["Si", 3.455, 6.778, 5.032], ["Si", 3.531, 4.068, 5.119], ["Si", 2.387, 11.233, 5.198], ["Ni", -0.726, 9.135, 5.206], ["Ni", 3.383, 9.112, 5.214], ["Ni", 3.708, 1.709, 5.462], ["Ni", 7.747, 1.59, 5.476], ["Si", 0.408, 5.431, 5.673], ["Si", 3.126, 14.879, 5.679], ["Ni", 1.453, 3.329, 5.786], ["Ni", 5.594, 3.307, 5.799], ["Si", 1.671, 1.013, 6.094], ["Si", 0.373, 13.612, 6.174], ["Ni", 4.435, 11.162, 6.317], ["Ni", 0.307, 11.269, 6.342], ["Si", 5.593, 14.814, 6.41], ["Si", 1.383, 9.197, 6.428], ["Ni", 6.54, 12.772, 6.563], ["Ni", 2.509, 5.538, 6.623], ["Ni", 2.466, 12.858, 6.845], ["Si", 6.742, 7.749, 6.855], ["Ni", 6.598, 5.36, 6.88], ["Si", 7.676, 3.378, 6.883], ["Ni", 4.618, 7.116, 6.958], ["Si", 6.508, 10.379, 7.031], ["Ni", 0.661, 7.182, 7.097], ["Si", 4.449, 4.521, 7.501], ["Si", 4.675, 1.866, 7.603], ["Si", 4.001, 9.3, 7.705], ["Ni", 3.756, 14.947, 7.899], ["Si", 4.642, 12.737, 7.922], ["Si", 7.044, 1.241, 8.042], ["Ni", 0.968, 2.079, 8.104], ["Si", 1.858, 4.109, 8.169], ["Si", -0.164, 15.13, 8.208], ["Si", 2.916, 6.945, 8.323], ["Si", 1.117, 11.059, 8.428], ["Ni", 6.075, 14.258, 8.626], ["Ni", -0.977, 11.727, 8.772], ["Si", 1.837, 14.123, 8.791], ["Ni", 3.273, 11.277, 8.796], ["Ni", 6.017, 8.809, 8.806], ["Ni", 1.962, 8.957, 8.821], ["Si", 7.287, 4.996, 8.984], ["Si", -0.13, 8.015, 9.009], ["Ni", 5.178, 5.985, 9.073], ["Ni", 3.594, 3.047, 9.131], ["Ni", 1.0, 5.962, 9.207], ["O", 7.155, 3.448, 9.709], ["Ni", 4.192, 0.666, 10.044], ["Ni", 0.09, 0.67, 10.115], ["Ni", 5.261, 12.6, 10.217], ["Ni", 1.194, 12.509, 10.226], ["Si", 2.149, 1.65, 10.282], ["Ni", 0.046, 9.887, 10.293], ["Si", -0.834, 13.535, 10.313], ["Ni", 4.091, 9.593, 10.353], ["Si", 6.156, 10.549, 10.429], ["Ni", 1.622, 3.878, 10.485], ["Ni", 7.092, 6.722, 10.531], ["Si", 4.709, 14.958, 10.533], ["Ni", 2.891, 6.973, 10.552], ["Ni", 5.549, 3.937, 10.565], ["Si", 3.636, 4.871, 10.597], ["Si", 5.053, 7.615, 10.672], ["Si", 3.275, 11.787, 11.022], ["Si", 7.902, 2.753, 11.079], ["Si", 2.002, 8.974, 11.169], ["Si", 0.84, 5.934, 11.385], ["Si", 2.214, 14.202, 11.493], ["Si", 5.08, 2.052, 11.641], ["Si", 0.94, 11.142, 11.977], ["Si", -0.294, 8.225, 11.984], ["Si", 6.592, 5.16, 12.094], ["Si", 0.919, 0.192, 12.229], ["Si", 6.26, 12.394, 12.334], ["Ni", 7.082, 1.068, 12.4], ["Ni", 4.235, 13.435, 12.416], ["Ni", 3.044, 1.048, 12.42], ["Ni", 0.138, 13.328, 12.452], ["Si", 5.024, 9.391, 12.514], ["Si", 2.445, 3.277, 12.532], ["Si", 3.8, 6.452, 12.656], ["Ni", 7.126, 10.27, 12.667], ["Ni", 0.352, 4.201, 12.744], ["Ni", 4.496, 4.262, 12.752], ["Ni", 2.976, 10.27, 12.769], ["Ni", 5.94, 7.31, 12.819], ["Ni", 1.726, 7.384, 12.865], ["Ni", 6.402, 14.218, 13.836], ["Ni", 2.228, 14.248, 13.849], ["Ni", 1.017, 1.975, 13.886], ["Ni", 5.076, 2.01, 13.927], ["Si", 4.344, 15.153, 14.038], ["Ni", 5.117, 11.159, 14.052], ["Si", 7.191, 2.893, 14.089], ["Ni", 2.479, 5.151, 14.128], ["Si", 3.06, 12.125, 14.131], ["Ni", 0.93, 11.182, 14.183], ["Ni", 3.845, 8.199, 14.211], ["Ni", -0.332, 8.204, 14.276], ["Ni", 6.568, 5.155, 14.284], ["Si", 0.428, 6.033, 14.393], ["Si", 1.786, 9.076, 14.474], ["Si", 3.029, 1.089, 14.702], ["Si", 0.167, 13.342, 14.706], ["Si", 7.138, 10.303, 14.947], ["Si", 4.493, 4.226, 14.984], ["Si", 5.864, 7.306, 15.065]], "upper_crystal": {"fills_the_heights_above_A": 15.231, "vectors_A": [[-1.3541, -3.0589, 0.0], [6.9116, -3.0589, 0.0], [-3.16, 1.3985, 3.7652]], "atoms_A": [["Ni", -1.556, 17.821, 16.374], ["Ni", 1.175, 14.783, 16.431], ["Ni", 2.296, 14.287, 14.089], ["Ni", -0.434, 17.324, 14.031], ["Si", 1.257, 16.576, 18.009], ["Si", -0.846, 15.678, 15.59], ["Si", -0.516, 15.532, 12.453], ["Si", 1.587, 16.43, 14.872]]}}, "notes_on_the_results": {"doubts": ["Atoms in the middle between the two boundaries lie up to 0.3 Å from the crystal's sites, so the junction is strained where it meets the perfect crystals, and a longer cell may give other values.", "In r²SCAN, PBEsol and LAK: a crystal's potential in the slab strays from its bulk's by over 0.15 eV somewhere, so the slab may be too short."]}, "run_times": ["relaxations of the guest in the boundary's holes, on the learned potential PET-MAD (322 atoms): 2,312 s on 32 vCPUs (AMD EPYC).", "r²SCAN relaxation of the boundary with its guest, in our DFT code (322 atoms): 787 s on 16 vCPUs (AMD EPYC 9755).", "r²SCAN single points of the grains' perfect crystals, in our DFT code (8 atoms): 9 s on one H200.", "r²SCAN relaxation of the clean boundary, in our DFT code (320 atoms): 12 s on one H200.", "relaxations of the guest in the perfect crystal's holes, on the learned potential PET-MAD (145 atoms): 214 s on 32 vCPUs (AMD EPYC).", "r²SCAN relaxation of the guest in the perfect crystal, in our DFT code, 3 runs (145 atoms): 10 to 13 s each on one H200.", "r²SCAN relaxation of the guest in the perfect crystal, in our DFT code (145 atoms): 12 s on one H100.", "r²SCAN single point of the perfect supercell, in our DFT code, 2 runs (144 atoms): 12 to 39 s each on one H200.", "r²SCAN single point of the guest in the perfect crystal, in our DFT code (145 atoms): 78 s on one H200.", "r²SCAN single point of the guest in the perfect crystal, in our DFT code, 3 runs (145 atoms): 72 to 86 s each on one H100.", "PBEsol relaxation of the bulk, in our DFT code (8 atoms): 23 s on 16 vCPUs (AMD EPYC).", "PBEsol single point of the guest in the perfect crystal, in our DFT code (145 atoms): 44 s on one H100.", "PBEsol single point of the perfect supercell, in our DFT code (144 atoms): 33 s on one H200.", "RPBE relaxation of the bulk, in our DFT code (8 atoms): 23 s on 16 vCPUs (AMD EPYC).", "RPBE single point of the guest in the perfect crystal, in our DFT code (145 atoms): 45 s on one H100.", "RPBE single point of the perfect supercell, in our DFT code (144 atoms): 41 s on one H200.", "r²SCAN single point of the bicrystal with its guests, in our DFT code (322 atoms): 4,479 s on 32 vCPUs (AMD EPYC 9755).", "r²SCAN single points of the grains' perfect crystals, in our DFT code (8 atoms): 22 s on one H100.", "PBEsol single point of the bicrystal with its guests, in our DFT code (322 atoms): 644 s on 32 vCPUs (Intel Xeon).", "PBEsol single points of the grains' perfect crystals, in our DFT code (8 atoms): 15 s on one H100.", "RPBE single point of the bicrystal with its guests, in our DFT code, in which at least one calculation stopped for want of memory: 1,187 s on 32 vCPUs (AMD EPYC 9755).", "RPBE single point of the bicrystal with its guests, in our DFT code (322 atoms): 40 s on one H100.", "RPBE single points of the grains' perfect crystals, in our DFT code (8 atoms): 19 s on one H100.", "r²SCAN single point of the bicrystal, in our DFT code (320 atoms): 73 s on one H100.", "PBEsol single point of the bicrystal, in our DFT code (320 atoms): 36 s on one H100.", "RPBE single point of the bicrystal, in our DFT code (320 atoms): 36 s on one H100.", "r²SCAN transmission in our DFT code, 2 runs (481 to 482 atoms): 273 to 368 s each on one H100.", "PBEsol transmission in our DFT code, 2 runs (481 to 482 atoms): 293 to 298 s each on one H100.", "LAK transmission in our DFT code, 2 runs (481 to 482 atoms): 511 to 578 s each on one H100.", "r²SCAN relaxation of the boundary with its guests taken out again, in our DFT code (320 atoms): 2,241 s on 16 vCPUs (Intel Xeon)."]}